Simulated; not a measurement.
{"title": "A matched pair for the selective deposition of Mo: Mo(NtBu)₂(NMe₂)₂, with EtOH as the inhibitor, on W(110) and on Si₃N₄", "precursor": "Mo(NtBu)₂(NMe₂)₂ [bis(tert-butylimido)bis(dimethylamido)molybdenum]", "inhibitor": "EtOH [ethanol]", "co-reactant": "H₂ [hydrogen]", "series": ["Selective deposition: each precursor, after EtOH [ethanol], on two surfaces. The first is bare W(110), and the second is amorphous Si₃N₄ with 4.3 NH₂ and 4.3 NH per nm²", "Selective deposition: Mo(NtBu)₂(NMe₂)₂ [bis(tert-butylimido)bis(dimethylamido)molybdenum], after each inhibitor, on two surfaces. The first is bare W(110), and the second is amorphous Si₃N₄ with 4.3 NH₂ and 4.3 NH per nm²"], "method": "Plane-wave PAW DFT, on periodic slabs. Learned potentials quenched any glass and proposed the poses and paths, and r²SCAN+rVV10 refined the lowest, so it gives the structures, bond lengths and charges. The other functionals' energies are single points on those structures, with hybrids only where the slab has a gap. A lower pose or path may exist, and only a few sorts of first reaction were searched. On a layer those were up to three sorts at what is left of the surface, and one attack on the inhibitor.", "known_errors": "Such calculations failed our test of whether they predict a measured selectivity. A kinetic rule, which we fixed beforehand, turned their energies into a call of growth on one surface, on the other, or with no selectivity. It was right for 22 of 50 published cases (44%), where always saying “no selectivity” is right for 25. Of the 25 selective cases it got 6 and had 3 backwards, and it called 9 of the other 25 selective. Where all the functionals agreed it was right for 19 of 38. On 24 further cases it got 11, as does that same guess. This tests the slabs, the energies and that rule together, and says nothing of any one energy's accuracy. The simpler comparisons of rates that are given here weren't tested themselves, and neither they nor the methods' agreement should be read as a forecast of whether or where a film grows. Each surface is one small, ideal patch, which is taken to stay as it is. A rate is that of the most reactive site that was found, however scarce, so a face with few such sites can seem as reactive as one with many. Steps, grain boundaries, dirt, later reactions, the precursor's decomposition in the gas and the growth of nuclei are left out, so a ratio of first steps' rates isn't a film's selectivity. This method's transition states missed our check against measurements: r²SCAN+rVV10 put 18 of 19, mostly of small molecules on silicon and metals, lower against the gas than experiments do, and was off by 0.38 eV on average (76% of their mean size, or 3.7 decades in a rate at 250 °C), and rev-vdW-DF2 by 0.30 eV (59%). A second check judged r²SCAN+rVV10's mean errors by pass marks that we fixed beforehand. Its measurements are mostly of small molecules, and its desorptions mostly of weakly bound ones, near 200 K. The 55 free-energy barriers to desorption from metals were 22% off, mostly too high, which passes, but is no better than guessing one value for all (rev-vdW-DF2 was 30% off, mostly too low, and misses). Without Au and Ag r²SCAN+rVV10's error is 32%, which would miss. The 31 on bare oxides and graphite were 18% off, which passes (rev-vdW-DF2 was 29% off, and misses). The 20 prefactors of desorption were 1.5 decades off, mostly too high, which only just passes, but is no better than guessing one value for all. The 16 free-energy barriers to a first reaction on metals were 26% off, mostly too low, which misses (rev-vdW-DF2 was 26% off, mostly too low, and misses). The 14 free-energy barriers to a layer's decomposition on metals were 51% off, mostly too high, which misses, and is no better than guessing one value for all (rev-vdW-DF2 was 50% off, and misses). The worst was four times too high, in a perfect layer that left its fragments no free site, and 3 more layers gave no value. The 10 chances that a precursor reacts at a collision were 4.2 decades off, too high in 8, which misses, and is no better than guessing one value for all (rev-vdW-DF2 was 4.0 decades off, too high in 8, and misses). About half of those references are our estimates from the dose that saturates a face, whereas the calculation is for its best site. The 12 chances that H₂ or CH₄ reacts at a collision with a metal were 1.6 decades off, too high in 12, which passes (rev-vdW-DF2 was 1.0 decades off, too high in 10, and passes). The 43 full layers' densities were 27% off, which misses. On metals the outcome was right for 42 of 43 molecules that react on heating, and 18 of 27 that leave whole, which misses. Another 5 of its slowest cases hadn't ended. No rate was checked for a precursor of Mo, Ru or Hf, on a native oxide, or for any precursor on a layer. The Si₃N₄ slab isn't in its lowest form. The values here count from the slab as it was prepared, unless they say otherwise.", "definitions": "Energies are electronic ones, in eV, with no zero-point term. A binding energy, a top and a reaction energy count from the surface and the molecule apart, and are negative where they lie lower. A reaction's top is its highest saddle, or what stands in for one, and its products may lie higher still. Its barrier is that top above the whole molecule's bound state, as it's given. No barrier was searched between that state and the gas or a path's start, so the desorption barrier is taken as the binding's size. A reaction's values are those of the site where its path was followed, and its product may lie lower at another. A table of the fastest reaction's rates takes each method's own fastest at each temperature. But on a layer each reaction's way in from the gas was followed too, and gives the top where it's the harder step. A layer's loss counts from the intact layer, with any co-reactant apart. It's that of one of the better-held molecules, so a weaker one may go sooner, and the last ones later. A method that has no value for it is given r²SCAN+rVV10's in the fates. Those and the uptakes are a freshly dosed layer's, before any co-reactant. A star marks what is bound to the surface, and ·H a molecule or ligand that has taken up a hydrogen.", "rates": {"about": "Rates are by transition-state theory, from each named method's energies on r²SCAN+rVV10's structures, with a value for each temperature. The spread is the range of the methods' logarithms. rev-vdW-DF2 and optB88-vdW are close kin, so their agreement shows little. Gases are ideal, with their translation, rigid rotation, symmetry number and spin. Calculated vibrations are r²SCAN+rVV10's harmonic ones, of the whole molecule and of the surface's light atoms that it engages. A small imaginary one counts as real, and any under 50 cm⁻¹ is raised to that. Estimated vibrations come from a rule of ours, which turns a gas's rigid motions into soft vibrations and is fitted to calculated ones, so their prefactors are only typical ones. On 919 calculated states, most of them outside that fit, it misses the free energy's thermal part by 12% on average (about 13-fold in a rate at 280 °C), and by far more with bulky ligands, so it's shifted to match a like calculated state where there is one. For a bulky precursor that is bonded or reacting on an insulator's layer, that shift instead comes from fits of ours to how tightly its structure is held, made on about 4,000 calculated states. With each face left out in turn, they miss those states' thermal part by 5% on average (about threefold in a rate at 250 °C). They're less sure in the most crowded states, and at a top that is no saddle. On a conductor's layer the same fits are used, and are less sure, since they were made on insulators. They're corrected there by half of their mean miss on the clean face, for that precursor or else for others. Every site is taken to cover 0.2 nm², to match the calculated one, to ignore its neighbours and to trap each molecule that strikes it while it's empty. Desorption follows from that by detailed balance. “At once” marks a constant over kT/h, about 10¹³ s⁻¹, where this theory fails and no spread is given. A reaction's rate is how fast an unreacted site is converted for good, if that were its only reaction. A product can fall back until its by-product leaves, or until a further step uses it up, which is assumed to take a second. Only the time that a site spends unreacted is counted, so a rate can exceed that step's. A layer's group that leaves as a molecule counts as lost only once it's in the gas. An H atom that splits off an arriving molecule on a metal is assumed not to return. The rate includes the wait for a molecule, so it can't exceed the collisions, and methods that all reach that limit may still differ on the barrier. Tunnelling, other conformers and a weakly bound molecule's free gliding are left out, so the spread isn't the whole error. These are single steps on an ideal face, and not rates of growth.", "celsius": [150, 250, 350], "pressures_Pa": {"precursor": 10, "inhibitor": 100, "co-reactant": 100}}, "surfaces": {"W(110)": {"is": "bare W(110)", "work_function_eV": {"r²SCAN+rVV10": 4.99}}, "Si₃N₄": {"is": "amorphous Si₃N₄ with 4.3 NH₂ and 4.3 NH per nm²", "note": "This is one patch of 1.2 nm² of one glass, whose sites differ from each other and from other patches'. Its top has tetrahedra that share an edge, which may be unusually reactive.", "slab's_band_edges_from_the_vacuum_eV": {"r²SCAN+rVV10": {"highest_filled": -4.53, "lowest_empty": -0.76}, "HSE06-D3(BJ)": {"highest_filled": -5.15, "lowest_empty": -0.75}}}}, "precursor_on_the_clean_surfaces": {"W(110)": {"cell": "1.48 nm², 84 atoms before the gas, 3×3 k-points and 510 eV", "whole_molecule": {"held_by": "4 bonds between its N and the face's W and 4 bonds between its Mo and the face's W", "shortest_distances_Å": {"its N to the face's W": 1.96, "its Mo to the face's W": 2.66}, "its_most_stretched_bond": "Mo–N, by 19%", "bader_charge_of_the_bound_molecule_e": -1.73, "binding_energy_eV": {"r²SCAN+rVV10": -5.56, "rev-vdW-DF2": -4.83, "optB88-vdW": -4.79, "spread": "0.77 eV (14%)"}, "vibrations": "calculated", "desorption": {"log10_prefactor_per_second_at_250_C": 24.5, "log10_rate_constant_per_second": {"r²SCAN+rVV10": [-42.0, -29.3, -20.7], "rev-vdW-DF2": [-33.3, -22.2, -14.7], "optB88-vdW": [-32.8, -21.8, -14.4], "spread": [9.2, 7.5, 6.3]}}}, "fastest_reaction_by_r²SCAN+rVV10_at_250_C": {"equation": "Mo(NtBu)₂(NMe₂)₂ → C₁₂H₂₉MoN₄* + H*, by C–H scission", "doubts": ["Some of these results are doubtful; see the notes after them."], "sort": "scission of one of its C–H bonds", "lengths_at_its_top_Å": {"C–H, parting": 1.54}, "bader_charge_of_the_gas's_atoms_at_its_end_e": -2.61, "reaction_energy_eV": {"r²SCAN+rVV10": -6.6, "rev-vdW-DF2": -5.7, "optB88-vdW": -5.53, "spread": "1.07 eV (16%)"}, "vibrations": "calculated and estimated", "log10_prefactor_per_second_at_250_C": 13.1, "notes_on_the_results": {"doubts": ["Its reaction energy is that of a lower form of the product, to which no way was calculated."]}}, "other_reactions": [{"equation": "Mo(NtBu)₂(NMe₂)₂ → Mo(NtBu)₂(NMe₂)* + NMe₂*", "doubts": ["Some of these results are doubtful; see the notes after them."], "r²SCAN+rVV10": {"reaction_energy_eV": -6.08}, "notes_on_the_results": {"doubts": ["One of its bonds parts where no saddle was located, so its saddle is that of another stage.", "Its saddle is very loose, or another motion's."]}}, {"equation": "Mo(NtBu)₂(NMe₂)₂ → Mo(NtBu)(NMe₂)₂* + NtBu*", "doubts": ["Some of these results are doubtful; see the notes after them."], "r²SCAN+rVV10": {"reaction_energy_eV": -6.84}, "notes_on_the_results": {"doubts": ["One of its bonds parts where no saddle was located, so its saddle is that of another stage."]}}]}, "Si₃N₄": {"cell": "2.33 nm², 210 atoms before the gas, 1×1 k-points and 510 eV", "whole_molecule": {"held_by": "no bond or hydrogen bond, going by distances", "shortest_distances_Å": {"its Mo to the face's H": 3.03}, "bader_charge_of_the_bound_molecule_e": -0.01, "binding_energy_eV": {"r²SCAN+rVV10": -1.11, "rev-vdW-DF2": -0.93, "optB88-vdW": -1.3, "HSE06-D3(BJ)": -1.22, "ωB97M-V": -1.21, "spread": "0.37 eV (33%)"}, "vibrations": "calculated", "desorption": {"log10_prefactor_per_second_at_250_C": 19.0, "log10_rate_constant_per_second": {"r²SCAN+rVV10": [7.0, 9.3, 10.9], "rev-vdW-DF2": [9.2, 11.1, 12.3], "optB88-vdW": [4.8, 7.5, 9.3], "HSE06-D3(BJ)": [5.7, 8.3, 10.0], "ωB97M-V": [5.8, 8.4, 10.0], "spread": [4.4, 3.6, 3.0]}}}, "fastest_reaction_by_r²SCAN+rVV10_at_250_C": {"equation": "N–H* + Mo(NtBu)₂(NMe₂)₂ → N–Mo(NtBu)₂(NMe₂)* + HNMe₂", "sort": "exchange of its NMe₂ with the face's N–H", "lengths_at_its_top_Å": {"N–H, parting": 1.27, "H–N, forming": 1.35, "Mo–N, forming": 2.37}, "reaction_energy_with_the_by_product_in_the_gas_eV": {"r²SCAN+rVV10": -0.75, "rev-vdW-DF2": -0.62, "optB88-vdW": -0.9, "HSE06-D3(BJ)": -1.0, "ωB97M-V": -0.89, "spread": "0.38 eV (51%)"}, "desorption_barrier_of_the_by_product_eV": "The products lie under 0.1 eV higher apart than where the path ended, which may be a strained state.", "vibrations": "calculated", "log10_prefactor_per_second_at_250_C": 10.0}, "other_reactions": [{"equation": "Mo(NtBu)₂(NMe₂)₂ → MoC₁₂H₃₀N₄*, with new covalent bonds, with further changes of bonds", "doubts": ["Some of these results are doubtful; see the notes after them."], "r²SCAN+rVV10": {"reaction_energy_eV": -1.83}, "notes_on_the_results": {"doubts": ["Bonds other than its own changed too, and the energies include that.", "Its reaction energy is that of a lower form of the product, to which no way was calculated."]}}, {"equation": "N–H* + Mo(NtBu)₂(NMe₂)₂ → N–Mo(NtBu)(NHtBu)(NMe₂)₂*", "r²SCAN+rVV10": {"reaction_energy_eV": -0.72}, "notes_on_the_results": {"doubts": ["At 250 °C its product mostly falls back.", "A path with a saddle 0.32 eV lower was passed over, for its poorer product or its other stages."]}}]}}, "inhibitor_on_the_clean_surfaces": {"W(110)": {"cell": "1.13 nm², 64 atoms before the gas, 3×3 k-points and 540 eV", "whole_molecule": {"held_by": "1 bond between its O and the face's W", "shortest_distances_Å": {"its O to the face's W": 2.19}, "bader_charge_of_the_bound_molecule_e": 0.0, "binding_energy_eV": {"r²SCAN+rVV10": -1.14, "rev-vdW-DF2": -0.96, "optB88-vdW": -1.0, "spread": "0.18 eV (16%)"}, "vibrations": "calculated", "desorption": {"log10_prefactor_per_second_at_250_C": 16.3, "log10_rate_constant_per_second": {"r²SCAN+rVV10": [4.0, 6.3, 7.9], "rev-vdW-DF2": [6.1, 8.0, 9.4], "optB88-vdW": [5.6, 7.7, 9.1], "spread": [2.1, 1.7, 1.5]}}}, "fastest_reaction_by_r²SCAN+rVV10_at_250_C": {"equation": "EtOH → OEt* + H*, by O–H scission", "sort": "scission of its O–H bond", "lengths_at_its_top_Å": {"O–H, parting": 1.18}, "bader_charge_of_the_gas's_atoms_at_its_end_e": -1.14, "vibrations": "calculated", "log10_prefactor_per_second_at_250_C": 12.6}, "other_reactions": [{"equation": "EtOH → C₂H₅O* + H*, by C–H scission", "doubts": ["Some of these results are doubtful; see the notes after them."], "notes_on_the_results": {"doubts": ["Its reaction energy is that of a lower form of the product, to which no way was calculated."]}}]}, "Si₃N₄": {"cell": "1.16 nm², 105 atoms before the gas, 1×1 k-points and 540 eV", "whole_molecule": {"held_by": "1 hydrogen bond between its H and the face's N and 2 hydrogen bonds between its O and the face's H", "shortest_distances_Å": {"its H to the face's N": 1.91, "its O to the face's H": 2.01}, "bader_charge_of_the_bound_molecule_e": -0.04, "binding_energy_eV": {"r²SCAN+rVV10": -0.88, "rev-vdW-DF2": -0.81, "optB88-vdW": -0.9, "HSE06-D3(BJ)": -0.88, "ωB97M-V": -0.84, "spread": "0.09 eV (10%)"}, "vibrations": "calculated", "desorption": {"log10_prefactor_per_second_at_250_C": 16.6, "log10_rate_constant_per_second": {"r²SCAN+rVV10": [7.3, 9.1, 10.3], "rev-vdW-DF2": [8.1, 9.7, 10.8], "optB88-vdW": [7.1, 8.9, 10.1], "HSE06-D3(BJ)": [7.4, 9.1, 10.3], "ωB97M-V": [7.8, 9.5, 10.6], "spread": [1.0, 0.8, 0.7]}}}, "fastest_reaction_by_r²SCAN+rVV10_at_250_C": {"equation": "EtOH → OEt* + H*, by O–H scission, opening one of the face's Si–N bonds", "doubts": ["Some of these results are doubtful; see the notes after them."], "sort": "scission of its O–H bond", "lengths_at_its_top_Å": {"O–H, parting": 1.87, "N–Si, parting": 1.9, "H–N, forming": 1.02, "O–Si, forming": 2.41}, "bader_charge_of_the_gas's_atoms_at_its_end_e": -0.49, "vibrations": "calculated", "log10_prefactor_per_second_at_250_C": 11.8, "notes_on_the_results": {"doubts": ["Its reaction energy is that of a lower form of the product, to which no way was calculated."]}}, "other_reactions": [{"equation": "NH₂* + EtOH → OEt* + NH₃", "r²SCAN+rVV10": {"reaction_energy_with_the_by_product_in_the_gas_eV": -0.73}}]}}, "inhibitor_layers": {"W(110)": {"form": "a layer of C₂H₅O from EtOH, held by O–W bonds (EtOH → C₂H₅O* + ½ H₂)", "molecules_in_the_cell": 10, "molecules_per_nm2": 6.7, "height_Å": 4.8, "bonds_to_the_face": {"O–W": {"for_each_molecule": 2.0, "mean_Å": 2.15}}, "share_of_the_face_hidden_from_above": 0.98, "widest_opening_from_above_Å": 0.6, "widest_opening_with_one_missing_Å": 1.3, "energy_of_adding_the_first_eV": {"r²SCAN+rVV10": -1.84, "rev-vdW-DF2": -1.68, "optB88-vdW": -1.75, "spread": "0.16 eV (9%)"}, "loss_by_heat": {"equation": "C₂H₅O* → C₂H₅* + O*", "doubts": ["Some of these results are doubtful; see the notes after them."], "reaction_energy_eV": {"r²SCAN+rVV10": -1.39, "rev-vdW-DF2": -1.13, "optB88-vdW": -1.13, "spread": "0.26 eV (19%)"}, "vibrations": "calculated and estimated", "log10_rate_of_crossing_its_top_per_molecule_per_second": {"r²SCAN+rVV10": [4.7, 6.3, 7.5], "rev-vdW-DF2": [4.4, 6.1, 7.3], "optB88-vdW": [4.2, 6.0, 7.2], "spread": [0.5, 0.3, 0.3]}, "notes_on_the_results": {"doubts": ["In C₂H₅O* → C₂H₅* + O* nothing was followed to the gas. Its products lie where the path ended, which may be far above their lowest places. So the molecule may decompose nearly as fast as it crosses that top.", "A path with a saddle 0.19 eV lower was passed over, for its poorer product or its other stages.", "The layer is crowded, in that its weakest molecule gains 1.1 eV less than a lone one in r²SCAN+rVV10. Any one molecule's loss can relieve that, so a fast loss may only thin the layer."]}}, "loss_by_H₂": {"equation": "C₂H₅O* + H₂ → EtOH + H*", "doubts": ["Some of these results are doubtful; see the notes after them."], "reaction_energy_with_the_by_product_in_the_gas_eV": {"r²SCAN+rVV10": 0.49, "rev-vdW-DF2": 0.5, "optB88-vdW": 0.67, "spread": "0.18 eV (37%)"}, "the_same_with_the_product_settled_to_a_lower_form_which_the_rates_do_not_use_eV": {"r²SCAN+rVV10": 0.35, "rev-vdW-DF2": 0.37, "optB88-vdW": 0.55, "spread": "0.20 eV (57%)"}, "vibrations": "calculated", "log10_rate_per_molecule_per_second": {"r²SCAN+rVV10": [-7.4, -3.5, -0.8], "rev-vdW-DF2": [-5.8, -2.1, 0.2], "optB88-vdW": [-6.4, -2.6, -0.3], "spread": [1.6, 1.4, 1.0]}, "notes_on_the_results": {"doubts": ["Its path passes through a minimum at -1.42 eV in r²SCAN+rVV10, and its rate includes the wait there, with another state's vibrations standing in for that minimum's.", "Its saddle is very loose, or another motion's.", "This is of H₂'s binding. No bound state of the whole molecule was found.", "The layer is crowded, in that its weakest molecule gains 1.1 eV less than a lone one in r²SCAN+rVV10. Any one molecule's loss can relieve that, so a fast loss may only thin the layer."]}}}, "Si₃N₄": {"form": "a layer of C₂H₅O and H from EtOH, held by O–Si bonds, in which each molecule has opened one of the face's own bonds (EtOH → C₂H₅O* + H*)", "doubts": ["Some of these results are doubtful; see the notes after them."], "molecules_in_the_cell": 2, "molecules_per_nm2": 1.7, "height_Å": 3.8, "bonds_to_the_face": {"O–Si": {"for_each_molecule": 1.0, "mean_Å": 1.65}}, "share_of_the_face_hidden_from_above": 0.34, "widest_opening_from_above_Å": 6.7, "widest_opening_with_one_missing_Å": 8.9, "face's_protons_left_in_the_cell": {"N–H": 17}, "energy_of_adding_the_first_eV": {"r²SCAN+rVV10": -1.98, "rev-vdW-DF2": -1.71, "optB88-vdW": -1.88, "HSE06-D3(BJ)": -1.9, "ωB97M-V": -1.98, "spread": "0.27 eV (14%)"}, "notes_on_the_results": {"doubts": ["By r²SCAN+rVV10 this form wouldn't be taken up in 100 s at 100 Pa and then stay for a second, between 100 and 300 °C, so the layer may not form.", "The layer that we call full hides 34% of the face, not counting the face's own groups, and has an opening 6.7 Å wide. One more molecule can be added, and only our criterion on its energy stops the layer there."]}}}, "precursor_on_a_full_layer": {"W(110)": {"note": "These take the layer as given, though r²SCAN+rVV10 doesn't show it to stay at 150 or 250 or 350 °C.", "cell": "1.48 nm², with 164 atoms in the slab and its layer, 2×2 k-points and a cutoff of 540 eV", "not_searched": ["The clean face's reaction Mo(NtBu)₂(NMe₂)₂ → C₁₂H₂₉MoN₄* + H*, by C–H scission wasn't searched here."], "whole_molecule": {"held_by": "no bond or hydrogen bond, going by distances", "shortest_distances_Å": {"its H to an inhibitor's H": 2.2}, "height_of_its_Mo_above_the_undisturbed_layer's_highest_heavy_atom_Å": 3.7, "bader_charge_of_the_bound_molecule_e": 0.01, "binding_energy_eV": {"r²SCAN+rVV10": -0.81, "rev-vdW-DF2": -0.71, "optB88-vdW": -1.07, "spread": "0.36 eV (44%)"}, "vibrations": "estimated", "desorption": {"log10_prefactor_per_second_at_250_C": 19.7, "log10_rate_constant_per_second": {"r²SCAN+rVV10": [11.4, 13.0, "at once"], "rev-vdW-DF2": [12.6, "at once", "at once"], "optB88-vdW": [8.3, 10.5, 12.0], "spread": [4.3, null, null]}}}, "other_reactions": [{"equation": "Mo(NtBu)₂(NMe₂)₂ → Mo(NtBu)₂(NMe₂)* + NMe₂*", "doubts": ["Its way in between the inhibitors wasn't followed all the way from the gas, and may have a higher point.", "Some of these results are doubtful; see the notes after them."], "r²SCAN+rVV10": {"reaction_energy_eV": 1.39}, "notes_on_the_results": {"doubts": ["Its saddle wasn't followed down to the reactants and the products.", "Its product has a MoC₁₀H₂₄N₃ with no bond to the face or the layer. Whether that would stay wasn't calculated.", "The search moved inhibitors by up to 2.8 Å across the face, and the energies include that. No barrier to those moves was calculated, so the layer may block more than this shows."]}}]}, "Si₃N₄": "It wasn't calculated, since this layer isn't shown to stay at any of these temperatures, by any of the methods."}, "precursor_on_a_layer_with_one_molecule_missing": {"W(110)": {"note": "These take the layer as given, though r²SCAN+rVV10 doesn't show it to stay at 150 or 250 or 350 °C.", "cell": "1.48 nm², with 156 atoms in the slab and its layer, 2×2 k-points and a cutoff of 540 eV", "not_searched": ["The clean face's reaction Mo(NtBu)₂(NMe₂)₂ → C₁₂H₂₉MoN₄* + H*, by C–H scission wasn't searched here."], "whole_molecule": {"held_by": "no bond or hydrogen bond, going by distances", "shortest_distances_Å": {"its H to an inhibitor's H": 2.28}, "height_of_its_Mo_above_the_undisturbed_layer's_highest_heavy_atom_Å": 3.7, "bader_charge_of_the_bound_molecule_e": 0.01, "binding_energy_eV": {"r²SCAN+rVV10": -0.86, "rev-vdW-DF2": -0.7, "optB88-vdW": -1.05, "spread": "0.35 eV (41%)"}, "vibrations": "estimated", "desorption": {"log10_prefactor_per_second_at_250_C": 19.7, "log10_rate_constant_per_second": {"r²SCAN+rVV10": [10.7, 12.5, "at once"], "rev-vdW-DF2": [12.7, "at once", "at once"], "optB88-vdW": [8.5, 10.7, 12.1], "spread": [4.2, null, null]}}}, "fastest_reaction_by_r²SCAN+rVV10_at_250_C": {"equation": "Mo(NtBu)₂(NMe₂)₂ → Mo(NtBu)₂(NMe₂)* + NMe₂*", "doubts": ["Some of these results are doubtful; see the notes after them."], "sort": "scission of its Mo–NMe₂ bond", "lengths_at_its_top_Å": {"Mo–N, parting": 2.83}, "reaction_energy_eV": {"r²SCAN+rVV10": 0.61, "rev-vdW-DF2": 0.91, "optB88-vdW": 0.56, "spread": "0.35 eV (57%)"}, "vibrations": "estimated", "log10_prefactor_per_second_at_250_C": 9.9, "notes_on_the_results": {"doubts": ["Its product has a MoC₁₀H₂₄N₃ with no bond to the face or the layer. Whether that would stay wasn't calculated.", "The search met a form of the layer that lies 0.21 eV below the one that it was given, and its energies count from that.", "The single point of the reaction's top lies 0.05 eV below the run that made its structure, so the two are probably in different electronic states."]}}, "other_reactions": [{"equation": "[C₂H₅O]* + Mo(NtBu)₂(NMe₂)₂ → NMe₂* + [C₂H₅O]Mo(NtBu)₂(NMe₂), where the inhibitor's group is in square brackets", "doubts": ["Its way in between the inhibitors wasn't followed all the way from the gas, and may have a higher point.", "Some of these results are doubtful; see the notes after them."], "r²SCAN+rVV10": {"reaction_energy_with_the_by_product_in_the_gas_eV": 0.23}, "notes_on_the_results": {"doubts": ["Its saddle wasn't followed down to the reactants and the products.", "The surface without what leaves was built afresh from the undisturbed layer, which gave a lower form than the search's own. No path to that form was searched.", "The search met a form of the layer that lies 0.21 eV below the one that it was given, and its energies count from that."]}}], "notes_on_the_results": {"doubts": ["The search met a form of the layer that lies 0.21 eV below the one that it was given, and its energies count from that."]}}, "Si₃N₄": "It wasn't calculated, since this layer isn't shown to stay at any of these temperatures, by any of the methods."}, "comparison": {"about": "These are calculated steps on ideal slabs, and no forecast of whether or where a film grows, even where the methods agree. A rule that we built on such steps called 22 of 50 published cases of selective deposition rightly (44%), where always saying “no selectivity” gets 25. What follows comes from the same states as the rates above. The precursor's uptake is how often an empty site gains it for at least a second. Where the bound molecule stays that long, every collision is assumed to count, less any that a calculated saddle before that state turns back. Otherwise it's the collisions times the chance of its likeliest reaction that leaves its central atom there. It has a range where a product can fall back or carry that atom off, or where the whole molecule, if it ignored its neighbours, would fill most sites but leaves within a second, as the further step that uses that state up takes a second or no time. Where r²SCAN+rVV10 has a by-product leave within that second, its calculated exit is the further step, and gives no range. By our own criterion the inhibitor stays where a lone molecule takes the layer's form within 100 s at 100 Pa, and then can't return to the gas within a second. A form that loses an H to a metal, or an acidic one to a bare metallic nitride's N or a metal's adsorbed O (whose hop to the metal is assumed), stays instead unless it's over 0.2 eV uphill in free energy, with that H adsorbed or gone as H₂ at 0.1 Pa, and always where we lack the H's energy. The layer is then taken to be complete, unless heat removes one of its molecules, or takes one over the top of a scission on a metal (other than a β hydrogen's), within a second, which may only thin it, and the precursor then has no rate. Nor has it where a form that wouldn't last crosses such a top, or loses one of two fragments other than H, sooner than it returns to the gas. Otherwise, where no form stays the surface is taken to be clean, though a few molecules may still break there, and where only another form does, whose layer wasn't calculated, the precursor has no rate. A layer is full by our own cut-off on what a further molecule gains, and a missing molecule's site is as it was before the inhibitor came. Further bonds, cross-links and reactions of a molecule's leftover ligands are left out, and only a few sorts of loss were searched. A form that has given off a by-product is assumed not to return, though on a hydroxylated oxide it might, by taking a neighbouring OH's proton.", "the_inhibitor's_fate": {"W(110)": {"r²SCAN+rVV10": ["thins or decomposes", "thins or decomposes", "thins or decomposes"], "rev-vdW-DF2": ["thins or decomposes", "thins or decomposes", "thins or decomposes"], "optB88-vdW": ["thins or decomposes", "thins or decomposes", "thins or decomposes"]}, "Si₃N₄": {"r²SCAN+rVV10": ["doesn't stay by the paths that were found", "doesn't stay by the paths that were found", "doesn't stay by the paths that were found"], "rev-vdW-DF2": ["doesn't stay by the paths that were found", "doesn't stay by the paths that were found", "doesn't stay by the paths that were found"], "optB88-vdW": ["doesn't stay by the paths that were found", "doesn't stay by the paths that were found", "doesn't stay by the paths that were found"], "HSE06-D3(BJ)": ["doesn't stay by the paths that were found", "doesn't stay by the paths that were found", "doesn't stay by the paths that were found"], "ωB97M-V": ["doesn't stay by the paths that were found", "doesn't stay by the paths that were found", "doesn't stay by the paths that were found"]}}, "log10_of_the_precursor's_uptake_on_W(110)_over_that_on_Si₃N₄": {"without the inhibitor": {"r²SCAN+rVV10": [4.6, 5.5, 6.0], "rev-vdW-DF2": [6.9, 7.3, 7.6], "optB88-vdW": [2.8, 4.0, 4.8], "spread": [4.1, 3.3, 2.8]}}, "at_250_C": {"the inhibitor": "By r²SCAN+rVV10, on W(110) the inhibitor thins or decomposes, and on Si₃N₄ it doesn't stay by the paths that were found. On W(110) heat breaks up a better-held molecule of the layer in very roughly 10^-6 s (C₂H₅O* → C₂H₅* + O*, -1.4 eV), though its fragments may rejoin. What that leaves can differ from the calculated gap. On Si₃N₄ the inhibitor would react in about 10^3.8 s, so a longer dose or a slightly lower barrier would leave some of it. ", "without the inhibitor": "By r²SCAN+rVV10, on W(110) the precursor binds by 5.6 eV and stays, and is assumed to be taken up at every collision, which is an upper limit, as any barrier on its way in is left out. On Si₃N₄ the precursor is taken up by reacting (N–H* + Mo(NtBu)₂(NMe₂)₂ → N–Mo(NtBu)₂(NMe₂)* + HNMe₂), at about 10^-1 s⁻¹. Its calculated uptake is at least tenfold faster on W(110) by all 3 methods. It's over 1 s⁻¹ on both by optB88-vdW."}}, "run_times": {"about": "Measured hours of all the calculations that this pair draws on, most of which other records share. A card is a GPU.", "programs": ["dft", "dft", "PET-MAD-S 1.6.0", "dft-python", "simple-dftd3 1.7"], "r²SCAN+rVV10": {"core_hours": 3266.16, "card_hours": 0.29}, "rev-vdW-DF2": {"core_hours": 270.93}, "optB88-vdW": {"core_hours": 296.48}, "HSE06-D3(BJ)": {"core_hours": 3.64, "card_hours": 0.13}, "ωB97M-V": {"core_hours": 4.03, "card_hours": 0.38}, "searches, and other runs": {"core_hours": 920.41, "card_hours": 0.3}}}